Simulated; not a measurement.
{"material": "W(110) on MoN(10−10) (δ-MoN structure)", "family": "metal films on conducting carbides and nitrides", "design": {"metal": "W(110)", "substrate": "MoN(10-10)"}, "interface": "W(110) on MoN(10−10) (δ-MoN structure)", "metal_structure": "bcc", "model": "A clean film on a clean face, at 0 K. It is strained to a common cell with at least six of its atoms to a layer, and never to a smaller one or a multiple of that, even where the two lattices match, so it usually meets the face at many different sites. The work of adhesion is the work to part them, or twice the metal's surface energy if that is less. The contact angle follows from it by the Young–Dupré equation.", "method": "r²SCAN+rVV10 with PAW at 450 eV, in the DFT code. The learned potential PET-MAD searched for the face's reconstruction and the film's placing, and DFT relaxed the lowest that it found, with the ceramic's lower half held and the film's outer layers rigid. There is no dipole correction. Each material's crystal and surface energy, and an insulator's band edges, were calculated once beforehand, and aren't among this design's timed runs.", "check_against_measurements": {"summary": "The work of adhesion was compared with published wetting, mostly read at second hand (Samsonov 1980, Xiao 1996, Nicholas 1998, Frage 2002, and others). Nearly all is of liquid drops, whose works were divided by 0.78, the median ratio of the liquids' measured tensions to the calculated surface energies. Only six pairs on these crystals were scored, too few for a verdict. Changes between Ag, Cu, Co and Ni on TiN were 0.89 J/m² off, against 1.68 for predicting none. The one change of substrate was 2.7 J/m² off, against a single doubtful angle for Co on ZrN, so the least change is supported only for a change of metal. On TiN and TiC, Ag, Cu, Co and Sn came out 0.5 to 1.2 J/m² too high. Pairs that reacted in the laboratory or were disputed were left out, though some are allowed here, such as Co on TiC. The angle was not scored, and the height is unchecked. Those six are all on the rock salt structure. Two that were found later, Cu on Mo₂C and Ag on Ti₂SnC, were missed by 0.1 and 0.2 J/m². The second was calculated to wet fully, so its value is just twice silver's surface energy. The other structures are unchecked, as are films of Sb, Bi and compounds.", "properties": {"work of adhesion": {"bar": "missed, with an error in a change of 1.30 J/m² where at most 0.45 was allowed, on 4 independent changes where 8 were needed", "least_change_taken_as_resolved": "1.5 J/m²"}}}, "work_of_adhesion_J_per_m2": 4.14, "work_to_part_J_per_m2": 4.14, "work_to_part_before_sides_relax_J_per_m2": 4.8, "work_to_part_by_PET_MAD_J_per_m2": 3.23, "given_back_as_sides_relax_J_per_m2": {"film": 0.15, "ceramic": 0.5}, "contact_angle_degrees": 87, "metal_surface_energy_J_per_m2": 3.91, "ceramic_surface_energy_mean_of_both_faces_J_per_m2": 2.47, "first_layer_above_highest_ceramic_atom_angstrom": 1.58, "first_layer_to_nearest_ceramic_atom": {"W–N": {"least_angstrom": 1.97, "mean_angstrom": 2.21, "film_atoms": 9, "film_atoms_near_the_least": 8, "near_means_within_angstrom": 0.35}, "W–Mo": {"least_angstrom": 2.68, "mean_angstrom": 2.86, "film_atoms": 9, "film_atoms_near_the_least": 8, "near_means_within_angstrom": 0.35}}, "in_the_top_angstrom_of_a_cell_of_the_bare_face": "3 N and 4 Mo", "area_angstrom2": 64.4, "film_principal_strains": [0.0379, -0.0237], "angle_as_laid_between_film_shortest_in_plane_bond_and_face_shortest_repeat_degrees": 45.5, "k_mesh": [3, 3, 1], "crystals": ["MoN is indexed in P63mc, with a = 5.723 Å, c = 5.630 Å, as DFT relaxed it. It started from the Crystallography Open Database's entry 1532798, which PET-MAD relaxed first."], "structure_relaxed_by_PET_MAD": {"cell_angstrom": [[-5.723, 5.63, 0.0], [-5.723, -5.63, 0.0], [0.0, 0.0, 28.317]], "elements": ["N", "N", "N", "N", "Mo", "Mo", "Mo", "Mo", "Mo", "Mo", "Mo", "Mo", "N", "N", "N", "N", "N", "N", "N", "N", "Mo", "Mo", "Mo", "Mo", "Mo", "Mo", "Mo", "Mo", "N", "N", "N", "N", "N", "N", "N", "N", "Mo", "Mo", "Mo", "Mo", "Mo", "Mo", "Mo", "Mo", "N", "N", "N", "N", "N", "N", "N", "N", "Mo", "Mo", "Mo", "Mo", "Mo", "Mo", "Mo", "Mo", "N", "N", "N", "N", "W", "W", "W", "W", "W", "W", "W", "W", "W", "W", "W", "W", "W", "W", "W", "W", "W", "W", "W", "W", "W", "W", "W", "W", "W", "W", "W", "W", "W", "W", "W", "W", "W", "W", "W", "W"], "positions_angstrom": [[-4.288, 4.186, 5.59], [-4.288, -1.444, 5.59], [-7.148, -1.434, 5.5], [-7.148, 4.196, 5.5], [-8.536, -2.805, 6.243], [-8.536, 2.825, 6.243], [-5.752, -0.058, 6.238], [-5.752, 5.572, 6.238], [-5.762, -2.807, 6.262], [-5.762, 2.823, 6.262], [-2.816, -0.052, 6.24], [-8.539, -0.052, 6.24], [-1.422, 1.383, 5.604], [-7.145, 1.383, 5.604], [-4.288, 1.391, 6.772], [-10.011, 1.391, 6.772], [-5.728, -1.382, 7.83], [-5.728, 4.248, 7.83], [-8.572, -1.468, 7.829], [-2.849, -1.468, 7.829], [-4.236, 0.009, 8.526], [-9.959, 0.009, 8.526], [-1.493, 0.021, 8.553], [-7.216, 0.021, 8.553], [-4.334, 2.782, 8.55], [-4.334, -2.847, 8.55], [-7.099, -2.838, 8.59], [-7.099, 2.792, 8.59], [-5.723, -4.354, 9.42], [-5.723, 1.276, 9.42], [-2.862, 1.454, 9.421], [-8.585, 1.454, 9.421], [-7.155, -1.456, 10.278], [-1.424, -1.458, 10.271], [-10.017, -1.353, 10.258], [-4.299, -1.351, 10.25], [-5.634, -2.826, 11.067], [-5.629, 2.798, 11.088], [-8.497, 0.007, 11.172], [-2.771, 0.004, 11.147], [-8.678, -2.807, 11.178], [-2.958, -2.804, 11.155], [-5.809, -0.048, 11.146], [-5.803, 5.577, 11.13], [-4.306, 1.338, 11.95], [-4.287, -4.28, 11.902], [-7.157, -4.156, 11.899], [-7.136, 1.482, 11.948], [-8.587, -1.394, 12.746], [-2.865, -1.395, 12.709], [-5.794, -1.369, 14.149], [-5.664, 4.227, 14.154], [-1.402, 0.006, 13.485], [-7.177, 0.046, 13.522], [-4.289, -0.082, 13.552], [-10.004, 0.008, 13.556], [-7.164, -2.788, 13.537], [-7.146, 2.929, 13.53], [-4.287, 2.81, 13.51], [-4.342, -2.782, 13.474], [-2.911, 1.408, 14.358], [-8.548, 1.478, 14.37], [-5.728, -4.208, 14.149], [-5.729, 1.426, 14.398], [-15.91, 0.905, 16.099], [-13.365, -0.492, 16.215], [-16.503, 4.026, 16.112], [-17.814, -1.172, 16.113], [-15.232, -2.295, 16.202], [-18.419, 1.956, 16.097], [-14.015, 2.675, 16.133], [-17.165, -4.205, 16.12], [-20.308, 0.181, 16.141], [-16.214, 2.374, 18.355], [-13.67, 1.11, 18.352], [-11.104, -0.138, 18.378], [-18.11, 0.482, 18.353], [-15.6, -0.753, 18.344], [-13.003, -2.022, 18.348], [-20.024, -1.387, 18.385], [-17.496, -2.636, 18.375], [-14.933, -3.884, 18.354], [-15.891, 0.802, 20.582], [-13.347, -0.449, 20.582], [-16.527, 3.93, 20.582], [-17.799, -1.074, 20.582], [-15.255, -2.326, 20.582], [-18.435, 2.053, 20.582], [-13.983, 2.679, 20.582], [-17.163, -4.202, 20.582], [-20.343, 0.177, 20.582], [-16.209, 2.366, 22.817], [-13.665, 1.115, 22.817], [-11.122, -0.136, 22.817], [-18.117, 0.489, 22.817], [-15.573, -0.762, 22.817], [-13.029, -2.013, 22.817], [-20.025, -1.387, 22.817], [-17.481, -2.638, 22.817], [-14.937, -3.889, 22.817]]}, "structure_relaxed_by_DFT": {"cell_angstrom": [[-5.723, 5.63, 0.0], [-5.723, -5.63, 0.0], [0.0, 0.0, 28.317]], "elements": ["N", "N", "N", "N", "Mo", "Mo", "Mo", "Mo", "Mo", "Mo", "Mo", "Mo", "N", "N", "N", "N", "N", "N", "N", "N", "Mo", "Mo", "Mo", "Mo", "Mo", "Mo", "Mo", "Mo", "N", "N", "N", "N", "N", "N", "N", "N", "Mo", "Mo", "Mo", "Mo", "Mo", "Mo", "Mo", "Mo", "N", "N", "N", "N", "N", "N", "N", "N", "Mo", "Mo", "Mo", "Mo", "Mo", "Mo", "Mo", "Mo", "N", "N", "N", "N", "W", "W", "W", "W", "W", "W", "W", "W", "W", "W", "W", "W", "W", "W", "W", "W", "W", "W", "W", "W", "W", "W", "W", "W", "W", "W", "W", "W", "W", "W", "W", "W", "W", "W", "W", "W"], "positions_angstrom": [[-4.288, 4.186, 5.59], [-4.288, -1.444, 5.59], [-7.148, -1.434, 5.5], [-7.148, 4.196, 5.5], [-8.536, -2.805, 6.243], [-8.536, 2.825, 6.243], [-5.752, -0.058, 6.238], [-5.752, 5.572, 6.238], [-5.762, -2.807, 6.262], [-5.762, 2.823, 6.262], [-2.816, -0.052, 6.24], [-8.539, -0.052, 6.24], [-1.422, 1.383, 5.604], [-7.145, 1.383, 5.604], [-4.288, 1.391, 6.772], [-10.011, 1.391, 6.772], [-5.728, -1.382, 7.83], [-5.728, 4.248, 7.83], [-8.572, -1.468, 7.829], [-2.849, -1.468, 7.829], [-4.236, 0.009, 8.526], [-9.959, 0.009, 8.526], [-1.493, 0.021, 8.553], [-7.216, 0.021, 8.553], [-4.334, 2.782, 8.55], [-4.334, -2.847, 8.55], [-7.099, -2.838, 8.59], [-7.099, 2.792, 8.59], [-5.723, -4.354, 9.42], [-5.723, 1.276, 9.42], [-2.862, 1.454, 9.421], [-8.585, 1.454, 9.421], [-7.16, -1.444, 10.282], [-1.424, -1.444, 10.253], [-10.02, -1.362, 10.247], [-4.317, -1.356, 10.226], [-5.654, -2.829, 11.004], [-5.668, 2.798, 11.059], [-8.51, 0.012, 11.136], [-2.786, 0.005, 11.064], [-8.658, -2.805, 11.142], [-2.94, -2.813, 11.075], [-5.816, -0.026, 11.128], [-5.819, 5.583, 11.106], [-4.303, 1.335, 11.89], [-4.281, -4.265, 11.886], [-7.171, -4.179, 11.862], [-7.17, 1.495, 11.934], [-8.617, -1.367, 12.743], [-2.879, -1.392, 12.678], [-5.843, -1.348, 14.078], [-5.658, 4.206, 14.172], [-1.394, -0.002, 13.476], [-7.215, 0.079, 13.497], [-4.32, -0.079, 13.499], [-10.021, 0.055, 13.57], [-7.187, -2.806, 13.428], [-7.139, 2.957, 13.531], [-4.282, 2.814, 13.435], [-4.405, -2.746, 13.389], [-2.921, 1.422, 14.293], [-8.62, 1.618, 14.482], [-5.749, -4.193, 14.122], [-5.709, 1.411, 14.358], [-15.841, 0.769, 16.041], [-13.306, -0.639, 16.134], [-16.412, 3.934, 16.072], [-17.76, -1.284, 16.026], [-15.102, -2.496, 16.042], [-18.339, 1.885, 16.06], [-13.983, 2.586, 16.049], [-17.148, -4.342, 16.089], [-20.215, 0.053, 16.063], [-16.154, 2.253, 18.289], [-13.612, 1.002, 18.279], [-11.052, -0.255, 18.308], [-18.036, 0.365, 18.283], [-15.526, -0.875, 18.266], [-12.958, -2.14, 18.291], [-19.952, -1.5, 18.309], [-17.414, -2.761, 18.286], [-14.872, -4.011, 18.277], [-15.827, 0.685, 20.509], [-13.284, -0.566, 20.509], [-16.463, 3.813, 20.509], [-17.735, -1.192, 20.509], [-15.191, -2.442, 20.509], [-18.371, 1.936, 20.509], [-13.919, 2.562, 20.509], [-17.099, -4.319, 20.509], [-20.279, 0.06, 20.509], [-16.145, 2.249, 22.744], [-13.601, 0.998, 22.744], [-11.058, -0.253, 22.744], [-18.053, 0.372, 22.744], [-15.509, -0.879, 22.744], [-12.966, -2.13, 22.744], [-19.961, -1.504, 22.744], [-17.417, -2.755, 22.744], [-14.873, -4.006, 22.744]]}, "notes_on_the_results": {"warnings": ["The ceramic's top, from which the height is taken, is at its highest N, and 0.30 Å above the bare face's. Of the atoms in its outer 1 Å, 4 of 6 N have risen by 0.11 to 0.40 Å and 2 of 8 Mo have risen by 0.12 to 0.13 Å. The rest have kept their heights within 0.1 Å."]}, "run_times": ["search of a film's placings with PET-MAD (100 atoms): 79 s on 16 vCPUs (AMD EPYC).", "r²SCAN+rVV10 relaxation of a slab, 5 runs (36 to 100 atoms): 17 to 368 s each on 16 vCPUs (AMD EPYC)."]}